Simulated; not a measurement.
{"formula": "SrC2", "space_group": "I4/mmm", "property": "the cohesive energy, and the share of it that comes from correlation", "method": {"name": "AFQMC on cohesion, starting from the crystal as relaxed in r²SCAN", "program": "Our DFT code; VASP 6.6.1", "as_run": ["Our DFT code calculated the energy by auxiliary-field quantum Monte Carlo (AFQMC) for the structure that r²SCAN relaxed, in a supercell of 15 atoms at one k-point, with a basis made from PBEsol's orbitals. VASP carried it to the infinite crystal by the random-phase approximation (RPA) on Hartree–Fock orbitals."], "by_quantity": ["cohesive energy: AFQMC"], "in_general": "Auxiliary-field quantum Monte Carlo (AFQMC), without a constraint, in a supercell of up to 168 electrons, carried to the infinite crystal by Hartree–Fock and the random-phase approximation (RPA). It leaves out vibrations and spin–orbit coupling. Our DFT code does the random walk, with harder atomic datasets than a ground state's, at their own cutoff. VASP gives Hartree–Fock and the RPA. Our own scripts choose the supercells, extrapolate in the basis and the k-mesh, and add the parts.", "caveats": ["The error is judged from tests against measurements, the walk's noise and the supercell's shape."]}, "notes": ["Our DFT code calculated the energy by auxiliary-field quantum Monte Carlo (AFQMC) for the structure that r²SCAN relaxed, in a supercell of 15 atoms at one k-point, with a basis made from PBEsol's orbitals. VASP carried it to the infinite crystal by the random-phase approximation (RPA) on Hartree–Fock orbitals.", "The error is judged from tests against measurements, the walk's noise and the supercell's shape. Much of it cancels between two forms of one formula, whose corrections have differed by about 0.02 eV per atom in our runs. The walk had 260 orbitals, and was carried to a complete basis by walking with more for each electron in a cell of 3 atoms."], "caution": "Some of these results are doubtful; see the notes after them.", "values": {"cohesive_energy_by_AFQMC_in_eV_per_atom": 5.74, "correction_by_AFQMC_to_the_cohesive_energy_in_eV_per_atom": -0.07, "share_of_the_cohesive_energy_that_comes_from_correlation_in_%": 28}, "structure": {"cell": {"a": 4.101, "c": 6.805}, "sites": [["Sr", "2a", 0, 0, 0], ["C", "4e", 0, 0, 0.408]], "relaxed_in": "r²SCAN", "starting_structure": "a calculated one from the Materials Project"}, "notes_on_the_results": {"notes": ["Cohesive energy by AFQMC: 5.74 ± 0.06 eV per atom, from free atoms that are calculated in the same way, without zero-point motion.", "r²SCAN itself gives 5.81 eV per atom, so the correction by AFQMC is −0.07 ± 0.06.", "That correction is under twice its error, so it doesn't quite settle whether the two methods disagree.", "On the same structure, Hartree–Fock gives 4.14 eV per atom, and with the RPA's correlation on its orbitals it gives 5.45. The walk adds 0.29 to that, since the RPA overstates the free atoms' correlation more than the crystal's. So correlation gives 28 ± 1% of the cohesive energy."], "on_the_method": {"uncertainty_of_the_calculation": {"cohesive energy": "0.06 eV per atom"}}}, "run_times": {"this_calculation": ["Our DFT code, PBEsol ground state (3 atoms, 4×4×4 k-mesh): 1 s on 4 vCPUs (Intel Xeon).", "Our DFT code, free-projection AFQMC energy with its PBEsol orbitals (15 atoms, 1 k-point, 80 correlated electrons, 260 orbitals, statistical error of 0.7 meV per atom): 13 min on 32 vCPUs (AMD EPYC).", "Our DFT code, free-projection AFQMC energy with its PBEsol orbitals, 3 runs (3 atoms, 1 k-point, 16 correlated electrons): from 16 s (52 orbitals, statistical error of 1.3 meV per atom) to 2.6 min (184 orbitals, statistical error of 1.4 meV per atom) on 16 vCPUs (AMD EPYC), summing to 3.6 min."]}}